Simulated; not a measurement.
{"formula": "Hf2MnCu", "space_group": "Fm-3m", "property": "magnetic ground state among collinear orders", "method": {"name": "r²SCAN", "program": "dft", "known_error": "On metals of V to Ni other than oxides and halides in our tests, it told rightly whether a magnet has a net moment or is an antiferromagnet in 82 of 96, made strong magnets' net moments 14% too large on average, and gave moments to 13 of 22 that have no magnetic order. Its competing phases and elements may have used any of our builds. Put on one zero, their energies agreed within 0.13 meV per atom in nine of ten, but about one magnetic run in fifty ended in another state."}, "notes": ["The values leave out spin–orbit coupling."], "values": {"magnetic_order": "none", "kind_of_order_is_decided_in_this_method": true, "net_moment_μB_per_formula_unit": 0.0}, "structure": {"cell": {"a": 6.356}, "sites": [["Hf", "8c", 0.25, 0.25, 0.25], ["Mn", "4a", 0, 0, 0], ["Cu", "4b", 0.5, 0.5, 0.5]], "relaxed_in": "r²SCAN", "starting_structure": "a calculated one from the Alexandria database"}, "ground_state": {"method": "r²SCAN", "program": "dft", "energy_above_hull_meV_per_atom": 128}, "notes_on_the_results": {"notes": ["This is the lowest state found from five collinear starts. With the two compared states relaxed and with the full k-points, this state lies 145 meV per Mn below parallel spins."]}}